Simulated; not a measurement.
{"formula": "CrPt3", "space_group": "Pm-3m", "property": "vacancy", "of": {"defect": "Cr vacancy", "charge": 0}, "method": {"name": "r²SCAN supercell, relaxed in a fixed cell", "program": "dft", "known_error": "In 25 pure metals the vacancy's energy was 0.3 eV from the measured one on average and up to 1.1 eV off; no alloy or metallic compound was checked, and of magnetic compounds only two oxides, whose O vacancies were 0.3 and 0.9 eV too high."}, "notes": ["It is in an antiferromagnetic supercell of 80 atoms that repeats every 8.7 Å.", "In the compound the chemical potential of Cr is at most its element's, and wherever it is lower, the vacancy costs less by as much.", "The values leave out spin–orbit coupling.", "The remaining notes are on the crystal's structure and ground state.", "A non-collinear magnetic order, of which none was calculated, may be lower.", "r²SCAN can give a metal moments that are too large, or that the real one lacks, and can choose the wrong order."], "caution": "The crystal's structure or ground state is in some doubt; see the notes after the results.", "values": {"formation_energy_with_its_atom_put_in_its_element_eV": 1.83, "the_same_with_no_atom_moved_eV": 1.9, "element_as": "antiferromagnetic bcc Cr (space group Im-3m)", "change_of_net_moment_muB": 3.8}, "structure": {"cell": {"a": 3.9}, "sites": [["Cr", "1a", 0, 0, 0], ["Pt", "3c", 0, 0.5, 0.5]], "relaxed_in": "r²SCAN", "starting_structure": "a measured one from the Crystallography Open Database"}, "ground_state": {"method": "r²SCAN", "program": "dft", "energy_above_hull_meV_per_atom": 0, "magnetic_order": "antiferromagnetic", "kind_of_order_is_decided_in_this_method": false}, "notes_on_the_results": {"notes": ["Relaxing moves the nearest atoms: 12 Pt by 0.03 Å inwards on average.", "A learned potential (PET-OMat) gave DFT its first guess, and found no other low minimum by pushing the atoms around this vacancy.", "The remaining notes are on the crystal's structure and ground state.", "Learned potentials relaxed some other structures of this formula and put them higher, and DFT didn't calculate them, so one may still be lower.", "The magnetic order is undecided, since the lowest states are too close to rank with confidence.", "In its magnetic order, a distortion strains the crystal by up to 0.5% and shifts atoms by up to 0.04 Å, which is averaged out in the structure that is given."]}, "run_times": {"this_property": ["The learned potential PET-OMat, relaxations of a supercell with a vacancy (79 atoms, 1 defect position): 30 s on 16 vCPUs (AMD EPYC).", "r²SCAN relaxation in a fixed cell, 2 runs (18 k-points, spin-polarised, 4 steps): 5.6 min (80 atoms) and 5.8 min (79 atoms) on 16 vCPUs (AMD EPYC).", "r²SCAN single point, 2 runs (spin-polarised): 3.1 min (16 atoms, 700 k-points) and 4.0 min (79 atoms, 18 k-points) on 16 vCPUs (AMD EPYC).", "r²SCAN single point (16 atoms, 90 k-points, spin-polarised): 43 s on 4 vCPUs (AMD EPYC).", "r²SCAN single point (79 atoms, 140 k-points, spin-polarised): 27 min on 32 vCPUs (Intel Xeon).", "Together these used 20 vCPU-hours.", "Its runs, timed or not, include those on the perfect crystal, but not any shared ones behind its element's energy."]}}